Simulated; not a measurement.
{"formula": "Al2GeO", "space_group": "I-42d", "property": "lattice thermal conductivity", "of": {"temperature_K": 300}, "method": {"name": "the phonons' Boltzmann equation by relaxation times, with three-phonon and isotope scattering but none by electrons, and wave-like tunnelling between branches, on forces from r²SCAN", "program": "The DFT code and phono3py 4.13, with our own scripts for the force constants", "known_error": "In our tests near 300 K, some in PBEsol, crystals that were too anharmonic for this method or had imaginary modes came out at 0.3 to 4 times the measured value."}, "notes": ["The crystal is taken as perfectly ordered, and any mixing of its elements on one kind of site, as in a solid solution, would usually lower the conductivity, and greatly if their masses differ widely.", "In r²SCAN the crystal has no gap, or one of under 0.1 eV. Heat that electrons carry, which is most of a good metal's, is left out, and so is their scattering of phonons. In our test, InAs, InSb and black phosphorus, whose calculated gaps are under 0.1 eV, came within 13% of their measured conductivities. Cu, TiC and θ-TaN came within 15% of the lattice's part in published calculations that have that scattering, but W was 4 times as high. Al was about 2 to 3.5 times as high as published even without it. TiN, HfN, TaC and NbC, which were checked for their high values, were 4 to 9 times as high as published lattice parts.", "The supercells' electrons are smeared by 0.2 eV, which weakens any anomaly that comes from the Fermi surface.", "Wavevectors q are in the reciprocal axes of the conventional cell."], "caution": "Some of these results are doubtful; see the notes after them.", "structure": {"cell": {"a": 4.888, "c": 10.532}, "sites": [["Al", "8d", 0.3388, 0.25, 0.125], ["Ge", "4a", 0, 0, 0], ["O", "4b", 0, 0, 0.5]], "relaxed_in": "r²SCAN", "starting_structure": "a guess, made by putting other elements into a known structure and scaling its cell"}, "values": {"conductivity_W_per_m_K": null}, "ground_state": {"method": "r²SCAN", "program": "dft", "energy_above_hull_meV_per_atom": 376, "magnetic_order": "none"}, "notes_on_the_results": {"notes": ["The conductivity isn't settled, since the fitted force constants give imaginary phonons, among them one of 52i cm⁻¹ at q = (1/4, 1/4, 0) (in the Brillouin zone of I-42d), with 49% of its kinetic energy on Ge, 35% on Al and 16% on O. That may be the fit's error or a real instability.", "With the imaginary modes simply left out, phono3py gives 3.0 W/(m K) at 300 K, as a mean over directions, with principal values from 2.6 to 3.7. That is by relaxation times and tunnelling, and without four-phonon scattering. It may be far off, and counts as no value. In our test in DFT, five real crystals with modes of up to 110i cm⁻¹ came out at 0.3 to 1.9 times their measured conductivities.", "A separate calculation of its harmonic spectrum, by frozen waves, found no imaginary mode at its own wavevectors.", "The remaining notes are on the crystal's structure and ground state.", "The crystal's relaxation moved far from the starting structure.", "The ground state's bands, in r²SCAN, touch or overlap only slightly, and that functional can close a real gap."]}, "run_times": {"this_property": ["Drawing of randomly displaced supercells: 1 s on 4 vCPUs (AMD EPYC).", "r²SCAN single point, 144 runs: from 8 s (24 atoms, 48 k-points) to 53 s (40 atoms, 96 k-points) on 16 vCPUs, summing to 39 min.", "phono3py, harmonic phonons, after a fit of force constants to given forces (8 atoms, 1,210 q-points): 22 s on 16 vCPUs (AMD EPYC).", "phono3py, phonon Boltzmann transport by relaxation times with three-phonon scattering, after a fit of force constants to given forces (8 atoms, 1,210 q-points): 69 s on 16 vCPUs (AMD EPYC).", "Together these used 11 vCPU-hours."]}}